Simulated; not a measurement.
{"formula": "C18H19NO", "space_group": "P-1", "property": "electric field gradients and quadrupole couplings", "method": {"name": "r²SCAN+rVV10", "program": "dft", "known_error": "In our tests on 74 crystals, 83 quadrupole couplings of various elements lay typically 10% from the measured ones, and within 25% four times in five, though small ones can be far off."}, "notes": ["The gradients are for atoms at rest. Vzz is the tensor's principal value of largest size. A coupling is the size of eQVzz/h, for the isotope's tabulated quadrupole moment Q (Stone, IAEA, INDC(NDS)-0833, 2021). A site's number counts its element's sites in the structure's order.", "Our tests had no ²H, and no ¹⁴N in a molecule. Where water or a CH₃, NH₃ or NH₄ group turns, a measured coupling is an average, and can be far smaller.", "The remaining notes are on the crystal's structure and ground state.", "In a crystal of molecules, the gap in r²SCAN+rVV10 was typically 35 to 45% narrower than by G₀W₀ in our tests."], "caution": "Some of these results are doubtful; see the notes after them.", "values": {"sites": {"C1": {"Vzz_1e21_V_per_m2": 2.63, "asymmetry": 0.37}, "C2": {"Vzz_1e21_V_per_m2": 2.4, "asymmetry": 0.81}, "C3": {"Vzz_1e21_V_per_m2": 2.71, "asymmetry": 0.08}, "C4": {"Vzz_1e21_V_per_m2": 2.8, "asymmetry": 0.17}, "C5": {"Vzz_1e21_V_per_m2": 2.62, "asymmetry": 0.2}, "C6": {"Vzz_1e21_V_per_m2": 2.58, "asymmetry": 0.36}, "C7": {"Vzz_1e21_V_per_m2": -0.55, "asymmetry": 0.46}, "C8": {"Vzz_1e21_V_per_m2": 2.36, "asymmetry": 0.82}, "C9": {"Vzz_1e21_V_per_m2": 2.66, "asymmetry": 0.19}, "C10": {"Vzz_1e21_V_per_m2": 0.73, "asymmetry": 0.13}, "C11": {"Vzz_1e21_V_per_m2": 2.65, "asymmetry": 0.13}, "C12": {"Vzz_1e21_V_per_m2": 2.98, "asymmetry": 0.04}, "C13": {"Vzz_1e21_V_per_m2": 2.61, "asymmetry": 0.19}, "C14": {"Vzz_1e21_V_per_m2": 2.35, "asymmetry": 0.5}, "C15": {"Vzz_1e21_V_per_m2": 2.85, "asymmetry": 0.12}, "C16": {"Vzz_1e21_V_per_m2": 0.54, "asymmetry": 0.81}, "C17": {"Vzz_1e21_V_per_m2": 0.72, "asymmetry": 0.06}, "C18": {"Vzz_1e21_V_per_m2": 0.57, "asymmetry": 0.17}, "H1": {"Vzz_1e21_V_per_m2": 2.93, "asymmetry": 0.07, "isotope": "2H", "quadrupole_coupling_size_MHz": 0.202, "highest_NQR_line_MHz": 0.155}, "H2": {"Vzz_1e21_V_per_m2": 2.92, "asymmetry": 0.07, "isotope": "2H", "quadrupole_coupling_size_MHz": 0.202, "highest_NQR_line_MHz": 0.155}, "H3": {"Vzz_1e21_V_per_m2": 2.71, "asymmetry": 0.03, "isotope": "2H", "quadrupole_coupling_size_MHz": 0.188, "highest_NQR_line_MHz": 0.142}, "H4": {"Vzz_1e21_V_per_m2": 2.83, "asymmetry": 0.03, "isotope": "2H", "quadrupole_coupling_size_MHz": 0.195, "highest_NQR_line_MHz": 0.148}, "H5": {"Vzz_1e21_V_per_m2": 2.87, "asymmetry": 0.06, "isotope": "2H", "quadrupole_coupling_size_MHz": 0.198, "highest_NQR_line_MHz": 0.152}, "H6": {"Vzz_1e21_V_per_m2": 2.82, "asymmetry": 0.02, "isotope": "2H", "quadrupole_coupling_size_MHz": 0.195, "highest_NQR_line_MHz": 0.147}, "H7": {"Vzz_1e21_V_per_m2": 2.8, "asymmetry": 0.03, "isotope": "2H", "quadrupole_coupling_size_MHz": 0.193, "highest_NQR_line_MHz": 0.146}, "H8": {"Vzz_1e21_V_per_m2": 2.91, "asymmetry": 0.07, "isotope": "2H", "quadrupole_coupling_size_MHz": 0.201, "highest_NQR_line_MHz": 0.155}, "H9": {"Vzz_1e21_V_per_m2": 2.8, "asymmetry": 0.03, "isotope": "2H", "quadrupole_coupling_size_MHz": 0.193, "highest_NQR_line_MHz": 0.147}, "H10": {"Vzz_1e21_V_per_m2": 2.92, "asymmetry": 0.07, "isotope": "2H", "quadrupole_coupling_size_MHz": 0.202, "highest_NQR_line_MHz": 0.155}, "H11": {"Vzz_1e21_V_per_m2": 2.92, "asymmetry": 0.07, "isotope": "2H", "quadrupole_coupling_size_MHz": 0.201, "highest_NQR_line_MHz": 0.154}, "H12": {"Vzz_1e21_V_per_m2": 2.9, "asymmetry": 0.07, "isotope": "2H", "quadrupole_coupling_size_MHz": 0.201, "highest_NQR_line_MHz": 0.154}, "H13": {"Vzz_1e21_V_per_m2": 2.8, "asymmetry": 0.02, "isotope": "2H", "quadrupole_coupling_size_MHz": 0.193, "highest_NQR_line_MHz": 0.146}, "H14": {"Vzz_1e21_V_per_m2": 2.88, "asymmetry": 0.22, "isotope": "2H", "quadrupole_coupling_size_MHz": 0.199, "highest_NQR_line_MHz": 0.16}, "H15": {"Vzz_1e21_V_per_m2": 2.82, "asymmetry": 0.03, "isotope": "2H", "quadrupole_coupling_size_MHz": 0.195, "highest_NQR_line_MHz": 0.148}, "H16": {"Vzz_1e21_V_per_m2": 2.79, "asymmetry": 0.03, "isotope": "2H", "quadrupole_coupling_size_MHz": 0.192, "highest_NQR_line_MHz": 0.146}, "H17": {"Vzz_1e21_V_per_m2": 2.91, "asymmetry": 0.06, "isotope": "2H", "quadrupole_coupling_size_MHz": 0.201, "highest_NQR_line_MHz": 0.154}, "H18": {"Vzz_1e21_V_per_m2": 2.76, "asymmetry": 0.03, "isotope": "2H", "quadrupole_coupling_size_MHz": 0.191, "highest_NQR_line_MHz": 0.145}, "H19": {"Vzz_1e21_V_per_m2": 2.79, "asymmetry": 0.02, "isotope": "2H", "quadrupole_coupling_size_MHz": 0.193, "highest_NQR_line_MHz": 0.145}, "O": {"Vzz_1e21_V_per_m2": 20.2, "asymmetry": 0.66, "isotope": "17O", "quadrupole_coupling_size_MHz": 12.5, "highest_NQR_line_MHz": 3.51}, "N": {"Vzz_1e21_V_per_m2": -10.3, "asymmetry": 0.77, "Vzz_axis": "at 35° to its shortest bond (to C)", "isotope": "14N", "quadrupole_coupling_size_MHz": 5.08, "highest_NQR_line_MHz": 4.8}}}, "structure": {"cell": {"a": 8.052, "b": 10.035, "c": 10.744, "alpha": 64.83, "beta": 72.53, "gamma": 67.79}, "sites": [["C", "2i", 0.0221, 0.1446, 0.3024], ["C", "2i", 0.0389, 0.3764, 0.2896], ["C", "2i", 0.0483, -0.0093, 0.3277], ["C", "2i", 0.0702, 0.0463, 0.7152], ["C", "2i", 0.1024, 0.473, 0.3122], ["C", "2i", 0.1232, 0.2169, 0.3338], ["C", "2i", 0.1135, 0.5836, 0.7868], ["C", "2i", 0.1229, 0.7406, 0.7633], ["C", "2i", 0.2135, 0.932, 0.7806], ["C", "2i", 0.1985, 0.2337, 0.93], ["C", "2i", 0.2413, 0.7777, 0.8048], ["C", "2i", 0.2549, 0.4095, 0.3769], ["C", "2i", 0.2776, 0.1544, 0.3958], ["C", "2i", 0.2865, 0.4662, 0.7543], ["C", "2i", 0.3432, 0.2521, 0.4163], ["C", "2i", 0.3491, 0.3139, 0.8696], ["C", "2i", 0.3893, 0.3466, 0.9833], ["C", "2i", 0.4779, 0.7931, 0.1838], ["H", "2i", 0.0351, 0.5957, 0.2811], ["H", "2i", 0.0534, 0.1661, 0.6933], ["H", "2i", 0.0627, 0.5334, 0.8984], ["H", "2i", 0.0677, 0.3058, 0.9649], ["H", "2i", 0.1557, 0.9006, 0.3827], ["H", "2i", 0.1791, 0.1998, 0.8526], ["H", "2i", 0.235, 0.1304, 1.0206], ["H", "2i", 0.3062, 0.9632, 0.8113], ["H", "2i", 0.2723, 0.4247, 0.0254], ["H", "2i", 0.3054, 0.4831, 0.3968], ["H", "2i", 0.3437, 0.0314, 0.4298], ["H", "2i", 0.3549, 0.6895, 0.8535], ["H", "2i", 0.3646, 0.7432, 0.225], ["H", "2i", 0.4179, 0.619, 0.4521], ["H", "2i", 0.4381, 0.9007, 0.0976], ["H", "2i", 0.4264, 0.2394, 0.0707], ["H", "2i", 0.4641, 0.2067, 0.4633], ["H", "2i", 0.5024, 0.397, 0.9418], ["H", "2i", 0.4988, 0.8205, 0.2651], ["O", "2i", 0.3228, 0.6306, 0.5337], ["N", "2i", 0.3845, 0.4877, 0.6336]], "relaxed_in": "r²SCAN+rVV10", "starting_structure": "a measured one from the Crystallography Open Database"}, "ground_state": {"method": "r²SCAN+rVV10", "program": "dft", "energy_above_hull_meV_per_atom": 177, "magnetic_order": "none"}, "notes_on_the_results": {"notes": ["By Löwdin's projections, N's p orbital along the axis of Vzz holds 1.51 electrons, and the two across it 1.07 each on average. These counts move charge from anions to cations, so they compare only between sites with like neighbours, and to about 0.03 electron. In our tests such counts followed large changes of a gradient, but not always those of about 10%.", "Where the asymmetry is near 1, Vzz's sign and axis say little.", "The remaining notes are on the crystal's structure and ground state.", "Its volume ends 7% smaller than in the measured structure from which it began. The calculation leaves out thermal and zero-point expansion."]}, "run_times": {"this_property": ["r²SCAN+rVV10 single point with electric field gradients (78 atoms, 60 k-points): 26 s on 16 vCPUs (AMD EPYC).", "r²SCAN+rVV10 single point (78 atoms, 60 k-points): 32 s on 16 vCPUs (AMD EPYC).", "Together these used 15 vCPU-minutes."]}}